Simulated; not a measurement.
{"formula": "Rb2Ca2BiAs", "space_group": "P4mm", "property": "effective masses", "method": {"name": "r²SCAN+rVV10 without spin–orbit coupling or phonons, as the bare bands' conductivity masses, averaged over each edge's carriers at 300 K", "program": "The DFT code and BoltzTraP2 26.3.1", "known_error": "Without spin–orbit coupling, masses in compounds of Tl, Pb, Bi, Po or At can be far off, and in our tests on two lead chalcogenides were about four times the measured ones or more."}, "notes": ["A carrier's mass is the harmonic mean over directions.", "The distance to the next band is the least at one k-point, among the states within 0.1 eV of the edge.", "Spin–orbit coupling on its heavy atoms can change the masses markedly.", "Spin–orbit coupling splits a degenerate valence top, and can make the holes' density-of-states mass lighter.", "Values are capped at 50 mₑ. A heavier mass is only rough, and the interpolation's noise can make it far too light.", "The remaining notes are on the crystal's structure and ground state.", "Without spin–orbit coupling, the gap in r²SCAN+rVV10 of a compound of Pb, Bi or Po can be far wider than the real one, as it is in PbTe and Bi₂Te₃.", "With spin–orbit coupling a gap in r²SCAN+rVV10 is usually too narrow, so it needn't be nearer the real one than the gap without."], "structure": {"cell": {"a": 5.258, "c": 8.273}, "sites": [["Rb", "1a", 0, 0, 0], ["Rb", "1b", 0.5, 0.5, 0.2625], ["Ca", "2c", 0.5, 0, 0.6516], ["Bi", "1a", 0, 0, 0.4351], ["As", "1b", 0.5, 0.5, 0.8214]], "relaxed_in": "r²SCAN+rVV10", "starting_structure": "a calculated one from the Open Quantum Materials Database"}, "values": {"electron_mass_mₑ": 0.22, "electron_masses_by_direction_mₑ": {"in the ab plane": 0.21, "along c": 0.27}, "electron_density_of_states_mass_mₑ": 0.22, "effective_density_of_conduction_states_at_300_K_per_cm3": 2.6e+18, "conduction_bottom_at": "Γ", "distance_to_the_next_conduction_band_eV": 0.91, "hole_mass_mₑ": 2.5, "hole_masses_by_direction_mₑ": {"in the ab plane": 1.7, "along c": "over 50"}, "hole_density_of_states_mass_mₑ": 12, "effective_density_of_valence_states_at_300_K_per_cm3": 1.1e+21, "valence_top_at": "Z", "distance_to_the_next_valence_band_eV": 0.0}, "ground_state": {"method": "r²SCAN+rVV10", "program": "dft", "energy_above_hull_meV_per_atom": 14, "magnetic_order": "none"}, "notes_on_the_results": {"notes": ["Holes, whose edge lies at Z: 1.68 mₑ in the ab plane and 130 along c, with a harmonic mean of 2.50. Their density-of-states mass, with all bands and valleys, is 12.4 mₑ. Two bands meet at the edge, to within 5 meV."]}, "run_times": {"this_property": ["r²SCAN+rVV10 single point with band energies, 2 runs (6 atoms, 36 k-points): 9 s (bands at 1 k-point) and 16 s (bands at 32 k-points) on 4 vCPUs (Intel Xeon).", "r²SCAN+rVV10 single point with band energies, 5 runs (6 atoms, 36 k-points): from 9 s (bands at 250 k-points) to 20 s (bands at 320 k-points) on 16 vCPUs (Intel Xeon), summing to 67 s.", "BoltzTraP2, band interpolation and Boltzmann transport (6 atoms, 5 bands, 666 irreducible k-points): 13 s on 4 vCPUs (Intel Xeon).", "Together these used 20 vCPU-minutes."]}}